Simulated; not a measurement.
{"series": "The ions of BHₙ(OMe), in the gas", "what_changes": "the number of H ligands, n", "about": "These values are gathered from the members' own records, and the series may have further members that aren't given here. A pair of members is compared in the methods that have both. The methods disagree on it if two put it in opposite orders, each by more than any stated margin, and it's otherwise too close to tell if one is within that margin. Signs are counted likewise. A percentage is null where the mean size is within the margin. Agreement between methods doesn't show that they're right.", "quantities": [{"quantity": "the vertical ionisation energy, in eV", "methods_and_checks": ["Single points in PySCF, in a triple-zeta basis with diffuse functions (quadruple zeta for CCSD(T)), on ωB97X-D3(BJ) structures, with a shared spin–orbit shift and, unless the value is vertical, zero-point energy. A member may never have been made. The check that follows covers only the members that are marked as within it. On 58 measured vertical ionisation energies of main-group molecules (all closed-shell, and mostly halides, hydrides and organics), ωB97M-V is off by a mean of 0.14 eV (1.3%), which passes the limit of 3% that was set beforehand, as do its trends."], "members": [{"member": "B(OMe)", "ωB97M-V": 9.39, "PBE0-D3(BJ)": 9.13, "r²SCAN-D4": 8.99, "B2GP-PLYP-D3(BJ)": 9.15, "CCSD(T)": 9.36}, {"member": "BH(OMe)", "ωB97M-V": 7.84, "PBE0-D3(BJ)": 8.09, "r²SCAN-D4": 8.13, "B2GP-PLYP-D3(BJ)": 7.92, "CCSD(T)": 7.89}, {"member": "BH2(OMe)", "ωB97M-V": 11.33, "PBE0-D3(BJ)": 11.14, "r²SCAN-D4": 10.96, "B2GP-PLYP-D3(BJ)": 11.47, "CCSD(T)": 11.55}], "agreement": {"margin": 0.05, "all methods": {"on_each_member's_sign": {"agree": 3, "disagree": 0}, "on_each_pair's_order": {"agree": 3, "disagree": 0}}, "PBE0-D3(BJ) against ωB97M-V": {"on_each_member's_sign": {"agree": 3, "disagree": 0}, "on_each_pair's_order": {"agree": 3, "disagree": 0}, "mean_difference": -0.0667, "mean_absolute_difference_as_percent_of_the_mean_size": 2.5, "mean_absolute_difference_in_changes_between_members_as_percent_of_their_mean_size": 14.6}, "r²SCAN-D4 against ωB97M-V": {"on_each_member's_sign": {"agree": 3, "disagree": 0}, "on_each_pair's_order": {"agree": 3, "disagree": 0}, "mean_difference": -0.16, "mean_absolute_difference_as_percent_of_the_mean_size": 3.7, "mean_absolute_difference_in_changes_between_members_as_percent_of_their_mean_size": 19.8}, "B2GP-PLYP-D3(BJ) against ωB97M-V": {"on_each_member's_sign": {"agree": 3, "disagree": 0}, "on_each_pair's_order": {"agree": 3, "disagree": 0}, "mean_difference": -0.00667, "mean_absolute_difference_as_percent_of_the_mean_size": 1.6, "mean_absolute_difference_in_changes_between_members_as_percent_of_their_mean_size": 10.9}, "CCSD(T) against ωB97M-V": {"on_each_member's_sign": {"agree": 3, "disagree": 0}, "on_each_pair's_order": {"agree": 3, "disagree": 0}, "mean_difference": 0.08, "mean_absolute_difference_as_percent_of_the_mean_size": 1.1, "mean_absolute_difference_in_changes_between_members_as_percent_of_their_mean_size": 7.2}}}, {"quantity": "the adiabatic ionisation energy, in eV", "methods_and_checks": ["Single points in PySCF, in a triple-zeta basis with diffuse functions (quadruple zeta for CCSD(T)), on ωB97X-D3(BJ) structures, with a shared spin–orbit shift and, unless the value is vertical, zero-point energy. A member may never have been made. Each ion has the lowest form that any start reached. Other isomers weren't searched for, and may lie lower. The check that follows covers only the members that are marked as within it. On 34 measured adiabatic ionisation energies of main-group molecules (mostly small hydrides, halides and alkyls, and none of Ga, In, Sn or Zn), ωB97M-V is off by a mean of 0.16 eV (1.6%), which passes the limit of 3% that was set beforehand, as do its trends."], "members": [{"member": "B(OMe)", "ωB97M-V": 9.06, "PBE0-D3(BJ)": 8.82, "r²SCAN-D4": 8.68, "B2GP-PLYP-D3(BJ)": 8.82, "CCSD(T)": 9.05}, {"member": "BH(OMe)", "ωB97M-V": 6.22, "PBE0-D3(BJ)": 6.48, "r²SCAN-D4": 6.54, "B2GP-PLYP-D3(BJ)": 6.27, "CCSD(T)": 6.33}, {"member": "BH2(OMe)", "ωB97M-V": 10.29, "PBE0-D3(BJ)": 10.1, "r²SCAN-D4": 9.92, "B2GP-PLYP-D3(BJ)": 10.34, "CCSD(T)": 10.51}], "agreement": {"margin": 0.05, "all methods": {"on_each_member's_sign": {"agree": 3, "disagree": 0}, "on_each_pair's_order": {"agree": 3, "disagree": 0}}, "PBE0-D3(BJ) against ωB97M-V": {"on_each_member's_sign": {"agree": 3, "disagree": 0}, "on_each_pair's_order": {"agree": 3, "disagree": 0}, "mean_difference": -0.0567, "mean_absolute_difference_as_percent_of_the_mean_size": 2.7, "mean_absolute_difference_in_changes_between_members_as_percent_of_their_mean_size": 12.3}, "r²SCAN-D4 against ωB97M-V": {"on_each_member's_sign": {"agree": 3, "disagree": 0}, "on_each_pair's_order": {"agree": 3, "disagree": 0}, "mean_difference": -0.143, "mean_absolute_difference_as_percent_of_the_mean_size": 4.2, "mean_absolute_difference_in_changes_between_members_as_percent_of_their_mean_size": 17.2}, "B2GP-PLYP-D3(BJ) against ωB97M-V": {"on_each_member's_sign": {"agree": 3, "disagree": 0}, "on_each_pair's_order": {"agree": 3, "disagree": 0}, "mean_difference": -0.0467, "mean_absolute_difference_as_percent_of_the_mean_size": 1.3, "mean_absolute_difference_in_changes_between_members_as_percent_of_their_mean_size": 7.1}, "CCSD(T) against ωB97M-V": {"on_each_member's_sign": {"agree": 3, "disagree": 0}, "on_each_pair's_order": {"agree": 3, "disagree": 0}, "mean_difference": 0.107, "mean_absolute_difference_as_percent_of_the_mean_size": 1.3, "mean_absolute_difference_in_changes_between_members_as_percent_of_their_mean_size": 5.7}}}, {"quantity": "the peak of the total cross section for ionisation by electrons, in Å²", "methods_and_checks": ["The binary-encounter-Bethe (BEB) model, on PySCF's Hartree–Fock orbitals with its threshold moved to DFT's ionisation energy, or on G₀W₀'s levels from ωB97X-D3(BJ). Both have core potentials beyond Ne. On 13 measured peak cross sections of main-group molecules (etchants, CO2 and halides of Si, Ga, Ge and Sn), BEB on Hartree–Fock's levels is off by a mean of 1.54 Å² (20.6%), and it misses the limits that were set beforehand (20% in values, 50% in their differences, and 85% of those with the right sign). On those 13, BEB on G₀W₀'s levels is off by 22.7%, and misses the limits too. On 7 more (alcohols, oxides of nitrogen and C2H2), which are too few to judge, the two are off by 12.5% and 20.6%, or 16.1% and 19.5% with a rough value for SiMe4."], "members": [{"member": "B(OMe)", "BEB on Hartree–Fock's levels": 5.93, "BEB on G₀W₀'s levels": 6.36}, {"member": "BH(OMe)", "BEB on Hartree–Fock's levels": 6.46, "BEB on G₀W₀'s levels": 6.98}, {"member": "BH2(OMe)", "BEB on Hartree–Fock's levels": 6.6, "BEB on G₀W₀'s levels": 7.11}], "agreement": {"BEB on G₀W₀'s levels against BEB on Hartree–Fock's levels": {"on_each_member's_sign": {"agree": 3, "disagree": 0}, "on_each_pair's_order": {"agree": 3, "disagree": 0}, "mean_difference": 0.487, "mean_absolute_difference_as_percent_of_the_mean_size": 7.7, "mean_absolute_difference_in_changes_between_members_as_percent_of_their_mean_size": 13.4}}}, {"quantity": "the mean static electronic polarisability, in Å³", "methods_and_checks": ["ωB97M-V without its VV10 term, in PySCF, with all electrons in x2c-TZVPPall and diffuse functions. The polarisability is the electronic part alone, from the dipole in small static fields. The check that follows covers only the members that are marked as within it. On 16 measured polarisabilities (of hydrides, halides, three metallocenes and OsO4), ωB97M-V is off by a mean of 0.31 Å³ (3.6%), which passes the limit of 6% that was set beforehand, as do its trends."], "members": [{"member": "B(OMe)", "ωB97M-V": 5.65}, {"member": "BH(OMe)", "ωB97M-V": 5.66}, {"member": "BH2(OMe)", "ωB97M-V": 5.04}]}]}